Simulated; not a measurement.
{"formula": "Sr3YRhO6", "space_group": "R-3c", "property": "pair of antisites", "of": {"defect": "Sr and Y on each other's sites", "charge": 0}, "method": {"name": "r²SCAN supercell, relaxed in a fixed cell", "program": "dft", "known_error": "It wasn't checked against measurement; in our tests larger cells changed it by up to 0.52 eV, and may change it by more where the two atoms aren't neighbours or leave their sites."}, "notes": ["Two nearby atoms of unlike elements, from among Rh, Sr and Y, were exchanged in a supercell of 88 atoms that repeats every 11.3 Å, and all atoms were relaxed in the fixed cell.", "Only the neutral defect was calculated, though in a crystal with a gap a charged one may cost less.", "The remaining notes are on the crystal's structure and ground state.", "In our tests on compounds of Rh, Ir, Pd, Pt or Au with oxygen or a halogen, the gap in r²SCAN was typically 30 to 50% narrower than HSE06's, which may itself be too wide."], "values": {"energy_to_exchange_two_nearby_atoms_eV": 1.46}, "structure": {"cell": {"a": 9.775, "c": 11.335}, "sites": [["Sr", "18e", 0.3696, 0, 0.25], ["Y", "6a", 0, 0, 0.25], ["Rh", "6b", 0, 0, 0], ["O", "36f", 0.0226, 0.179, 0.3877]], "relaxed_in": "r²SCAN", "starting_structure": "a calculated one from the Materials Project"}, "ground_state": {"method": "r²SCAN", "program": "dft", "energy_above_hull_meV_per_atom": 0, "magnetic_order": "none"}, "notes_on_the_results": {"notes": ["The cheapest pair is Sr–Y (3.63 Å), whose exchange takes 1.46 eV.", "The mean distance to the atoms that were nearest to each site goes from 2.64 to 2.49 Å with Y on Sr's site (8 O, which end at 2.35 to 2.72 Å) and from 2.27 to 2.42 Å with Sr on Y's site (6 O).", "The crystal's gap in r²SCAN is 2.63 eV, and the swap leaves no level deep in it, and no free electrons or holes. Its empty levels lie down to about 0.2 eV under the conduction band.", "A learned potential (PET-OMat) gave DFT its first guesses, and found no other low minimum by pushing the atoms around this pair, leaving aside any in which it goes back. Also relaxed: Sr–Y (3.61 Å), 0.08 eV higher. Further pairs were relaxed only with that potential, which puts Rh–Y (2.83 Å) and Rh–Sr (3.24 Å) higher, though it can misrank them."]}, "run_times": {"this_property": ["The learned potential PET-OMat, relaxations of a supercell with an antisite pair (88 atoms, 4 defect positions): 46 s on 16 vCPUs (AMD EPYC).", "r²SCAN relaxation in a fixed cell, 3 runs (88 atoms, 4 k-points): from 25 s to 26 s (both of those: 4 steps) on 16 vCPUs (AMD EPYC), summing to 77 s.", "r²SCAN single point, 6 runs (88 atoms): from 28 s (4 k-points, spin-polarised) to 96 s (3×3×3 k-mesh) on 16 vCPUs (AMD EPYC), summing to 4.8 min.", "r²SCAN single point, 2 runs (22 atoms): 11 s (16 k-points) and 16 s (108 k-points) on 4 vCPUs (AMD EPYC).", "Together these used 1.9 vCPU-hours.", "Its runs, timed or not, include those on the perfect crystal."]}}